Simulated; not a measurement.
{"series": "Core levels of the products of the adsorption of SiH2Cl2 on the bare (110) faces of zinc-blende semiconductors", "what_changes": "the compound", "about": "These values are gathered from the members' own records, and the series may have further members that aren't given here. A pair of members is compared in the methods that have both. The methods disagree on it if two put it in opposite orders, each by more than any stated margin, and it's otherwise too close to tell if one is within that margin. Signs are counted likewise. A percentage is null where the mean size is within the margin. Agreement between methods doesn't show that they're right.", "quantities": [{"quantity": "Si 2p3/2 binding energy from the clean face's vacuum level, in eV", "methods_and_checks": ["Plane-wave PAW DFT in VASP 6.6.1, as the difference of total energies with and without a core hole, corrected on a surface for the hole's periodic images. Each functional takes the same structure, which r²SCAN+rVV10 in our DFT code relaxed, mostly from a learned potential's proposal. Each element's binding energies are tied to one measured line, so the functionals' agreement on their size shows little, and it's their changes between members that test them. The runs have a frozen core, and on our test molecules r²SCAN's 2p shifts of Al, Si, P and S were on average 6 to 7% larger than all-electron PySCF's, by up to 0.6 eV, and some metals' were off by as large a share or more. A small shift whose initial- and final-state parts nearly cancel can be off by a larger one. A member with unlike atoms of an element gives the sort that its note names. Unless the quantity names an element, that atom can be of another element from one member to the next, as the one that binds comes first. Outside metals each face has its own zero, its vacuum level, so a change of binding energy between faces includes that of their potentials, and spectra wouldn't show it as it stands. Members can differ in their site and coverage, and their own records have the known errors."], "members": [{"member": "bare GaAs(110)", "note": "2p3/2 of Si in ClH2Si, bonded to 2 H and Cl, and to As of the surface; its sort is unchecked against measurements", "r²SCAN": 106.41, "HSE06": 106.45, "PBEsol": 106.26}, {"member": "bare InP(110)", "note": "2p3/2 of Si in ClH2Si, bonded to 2 H and Cl, and to P of the surface; its sort is unchecked against measurements", "r²SCAN": 106.52, "HSE06": 106.55, "PBEsol": 106.36}, {"member": "bare In₀.₅Ga₀.₅As(110)", "note": "2p3/2 of Si in ClH2Si, bonded to 2 H and Cl, and to As of the surface; its sort is unchecked against measurements", "r²SCAN": 106.31, "HSE06": 106.35, "PBEsol": 106.15}], "agreement": {"margin": 0.1, "all methods": {"on_each_member's_sign": {"agree": 3, "disagree": 0}, "on_each_pair's_order": {"agree": 1, "disagree": 0, "too_close_to_tell": 2}}, "HSE06 against r²SCAN": {"on_each_member's_sign": {"agree": 3, "disagree": 0}, "on_each_pair's_order": {"agree": 1, "disagree": 0, "too_close_to_tell": 2}, "mean_difference": 0.0367, "mean_absolute_difference_as_percent_of_the_mean_size": 0.0, "mean_absolute_difference_in_changes_between_members_as_percent_of_their_mean_size": 4.8}, "PBEsol against r²SCAN": {"on_each_member's_sign": {"agree": 3, "disagree": 0}, "on_each_pair's_order": {"agree": 1, "disagree": 0, "too_close_to_tell": 2}, "mean_difference": -0.157, "mean_absolute_difference_as_percent_of_the_mean_size": 0.1, "mean_absolute_difference_in_changes_between_members_as_percent_of_their_mean_size": 4.8}}}, {"quantity": "shift from free SiH2Cl2's Si bonded to 2 H and 2 Cl, in eV", "methods_and_checks": ["Plane-wave PAW DFT in VASP 6.6.1, as the difference of total energies with and without a core hole, corrected on a surface for the hole's periodic images. Each functional takes the same structure, which r²SCAN+rVV10 in our DFT code relaxed, mostly from a learned potential's proposal. Each element's binding energies are tied to one measured line, so the functionals' agreement on their size shows little, and it's their changes between members that test them. The runs have a frozen core, and on our test molecules r²SCAN's 2p shifts of Al, Si, P and S were on average 6 to 7% larger than all-electron PySCF's, by up to 0.6 eV, and some metals' were off by as large a share or more. A small shift whose initial- and final-state parts nearly cancel can be off by a larger one. A member with unlike atoms of an element gives the sort that its note names. Unless the quantity names an element, that atom can be of another element from one member to the next, as the one that binds comes first. Outside metals each face has its own zero, its vacuum level, so a change of binding energy between faces includes that of their potentials, and spectra wouldn't show it as it stands. Members can differ in their site and coverage, and their own records have the known errors."], "members": [{"member": "bare GaAs(110)", "note": "2p3/2 of Si in ClH2Si, bonded to 2 H and Cl, and to As of the surface; counted from free SiH2Cl2's Si bonded to 2 H and 2 Cl; its sort is unchecked against measurements", "r²SCAN": -2.43, "HSE06": -2.44, "PBEsol": -2.48}, {"member": "bare InP(110)", "note": "2p3/2 of Si in ClH2Si, bonded to 2 H and Cl, and to P of the surface; counted from free SiH2Cl2's Si bonded to 2 H and 2 Cl; its sort is unchecked against measurements", "r²SCAN": -2.32, "HSE06": -2.33, "PBEsol": -2.38}, {"member": "bare In₀.₅Ga₀.₅As(110)", "note": "2p3/2 of Si in ClH2Si, bonded to 2 H and Cl, and to As of the surface; counted from free SiH2Cl2's Si bonded to 2 H and 2 Cl; its sort is unchecked against measurements", "r²SCAN": -2.53, "HSE06": -2.53, "PBEsol": -2.59}], "agreement": {"margin": 0.1, "all methods": {"on_each_member's_sign": {"agree": 3, "disagree": 0}, "on_each_pair's_order": {"agree": 1, "disagree": 0, "too_close_to_tell": 2}}, "HSE06 against r²SCAN": {"on_each_member's_sign": {"agree": 3, "disagree": 0}, "on_each_pair's_order": {"agree": 2, "disagree": 0, "too_close_to_tell": 1}, "mean_difference": -0.00667, "mean_absolute_difference_as_percent_of_the_mean_size": 0.3, "mean_absolute_difference_in_changes_between_members_as_percent_of_their_mean_size": 4.8}, "PBEsol against r²SCAN": {"on_each_member's_sign": {"agree": 3, "disagree": 0}, "on_each_pair's_order": {"agree": 1, "disagree": 0, "too_close_to_tell": 2}, "mean_difference": -0.0567, "mean_absolute_difference_as_percent_of_the_mean_size": 2.3, "mean_absolute_difference_in_changes_between_members_as_percent_of_their_mean_size": 4.8}}}, {"quantity": "Cl 2p3/2 binding energy from the clean face's vacuum level, in eV", "methods_and_checks": ["Plane-wave PAW DFT in VASP 6.6.1, as the difference of total energies with and without a core hole, corrected on a surface for the hole's periodic images. Each functional takes the same structure, which r²SCAN+rVV10 in our DFT code relaxed, mostly from a learned potential's proposal. Each element's binding energies are tied to one measured line, so the functionals' agreement on their size shows little, and it's their changes between members that test them. The runs have a frozen core, and on our test molecules r²SCAN's 2p shifts of Al, Si, P and S were on average 6 to 7% larger than all-electron PySCF's, by up to 0.6 eV, and some metals' were off by as large a share or more. A small shift whose initial- and final-state parts nearly cancel can be off by a larger one. A member with unlike atoms of an element gives the sort that its note names. Unless the quantity names an element, that atom can be of another element from one member to the next, as the one that binds comes first. Outside metals each face has its own zero, its vacuum level, so a change of binding energy between faces includes that of their potentials, and spectra wouldn't show it as it stands. Members can differ in their site and coverage, and their own records have the known errors."], "members": [{"member": "bare GaAs(110)", "note": "2p3/2 of Cl, bonded to Ga of the surface; its sort is unchecked against measurements", "r²SCAN": 202.89, "HSE06": 202.84, "PBEsol": 202.92}, {"member": "bare InP(110)", "note": "2p3/2 of Cl, bonded to In of the surface; its sort is unchecked against measurements", "r²SCAN": 202.58, "HSE06": 202.52, "PBEsol": 202.62}, {"member": "bare In₀.₅Ga₀.₅As(110)", "note": "2p3/2 of Cl, bonded to Ga of the surface; its sort is unchecked against measurements", "r²SCAN": 202.78, "HSE06": 202.74, "PBEsol": 202.81}], "agreement": {"margin": 0.1, "all methods": {"on_each_member's_sign": {"agree": 3, "disagree": 0}, "on_each_pair's_order": {"agree": 2, "disagree": 0, "too_close_to_tell": 1}}, "HSE06 against r²SCAN": {"on_each_member's_sign": {"agree": 3, "disagree": 0}, "on_each_pair's_order": {"agree": 2, "disagree": 0, "too_close_to_tell": 1}, "mean_difference": -0.05, "mean_absolute_difference_as_percent_of_the_mean_size": 0.0, "mean_absolute_difference_in_changes_between_members_as_percent_of_their_mean_size": 6.5}, "PBEsol against r²SCAN": {"on_each_member's_sign": {"agree": 3, "disagree": 0}, "on_each_pair's_order": {"agree": 3, "disagree": 0}, "mean_difference": 0.0333, "mean_absolute_difference_as_percent_of_the_mean_size": 0.0, "mean_absolute_difference_in_changes_between_members_as_percent_of_their_mean_size": 3.2}}}, {"quantity": "shift from free SiH2Cl2's Cl bonded to Si, in eV", "methods_and_checks": ["Plane-wave PAW DFT in VASP 6.6.1, as the difference of total energies with and without a core hole, corrected on a surface for the hole's periodic images. Each functional takes the same structure, which r²SCAN+rVV10 in our DFT code relaxed, mostly from a learned potential's proposal. Each element's binding energies are tied to one measured line, so the functionals' agreement on their size shows little, and it's their changes between members that test them. The runs have a frozen core, and on our test molecules r²SCAN's 2p shifts of Al, Si, P and S were on average 6 to 7% larger than all-electron PySCF's, by up to 0.6 eV, and some metals' were off by as large a share or more. A small shift whose initial- and final-state parts nearly cancel can be off by a larger one. A member with unlike atoms of an element gives the sort that its note names. Unless the quantity names an element, that atom can be of another element from one member to the next, as the one that binds comes first. Outside metals each face has its own zero, its vacuum level, so a change of binding energy between faces includes that of their potentials, and spectra wouldn't show it as it stands. Members can differ in their site and coverage, and their own records have the known errors."], "members": [{"member": "bare GaAs(110)", "note": "2p3/2 of Cl, bonded to Ga of the surface; counted from free SiH2Cl2's Cl bonded to Si; its sort is unchecked against measurements", "r²SCAN": -3.56, "HSE06": -3.59, "PBEsol": -3.54}, {"member": "bare InP(110)", "note": "2p3/2 of Cl, bonded to In of the surface; counted from free SiH2Cl2's Cl bonded to Si; its sort is unchecked against measurements", "r²SCAN": -3.87, "HSE06": -3.91, "PBEsol": -3.84}, {"member": "bare In₀.₅Ga₀.₅As(110)", "note": "2p3/2 of Cl, bonded to Ga of the surface; counted from free SiH2Cl2's Cl bonded to Si; its sort is unchecked against measurements", "r²SCAN": -3.67, "HSE06": -3.69, "PBEsol": -3.64}], "agreement": {"margin": 0.1, "all methods": {"on_each_member's_sign": {"agree": 3, "disagree": 0}, "on_each_pair's_order": {"agree": 2, "disagree": 0, "too_close_to_tell": 1}}, "HSE06 against r²SCAN": {"on_each_member's_sign": {"agree": 3, "disagree": 0}, "on_each_pair's_order": {"agree": 2, "disagree": 0, "too_close_to_tell": 1}, "mean_difference": -0.03, "mean_absolute_difference_as_percent_of_the_mean_size": 0.8, "mean_absolute_difference_in_changes_between_members_as_percent_of_their_mean_size": 6.5}, "PBEsol against r²SCAN": {"on_each_member's_sign": {"agree": 3, "disagree": 0}, "on_each_pair's_order": {"agree": 2, "disagree": 0, "too_close_to_tell": 1}, "mean_difference": 0.0267, "mean_absolute_difference_as_percent_of_the_mean_size": 0.7, "mean_absolute_difference_in_changes_between_members_as_percent_of_their_mean_size": 3.2}}}, {"quantity": "shift from the substrate's own line, of a surface atom that the species has changed, in eV", "methods_and_checks": ["Plane-wave PAW DFT in VASP 6.6.1, as the difference of total energies with and without a core hole, corrected on a surface for the hole's periodic images. Each functional takes the same structure, which r²SCAN+rVV10 in our DFT code relaxed, mostly from a learned potential's proposal. Each element's binding energies are tied to one measured line, so the functionals' agreement on their size shows little, and it's their changes between members that test them. The runs have a frozen core, and on our test molecules r²SCAN's 2p shifts of Al, Si, P and S were on average 6 to 7% larger than all-electron PySCF's, by up to 0.6 eV, and some metals' were off by as large a share or more. A small shift whose initial- and final-state parts nearly cancel can be off by a larger one. A member with unlike atoms of an element gives the sort that its note names. Unless the quantity names an element, that atom can be of another element from one member to the next, as the one that binds comes first. Outside metals each face has its own zero, its vacuum level, so a change of binding energy between faces includes that of their potentials, and spectra wouldn't show it as it stands. Members can differ in their site and coverage, and their own records have the known errors."], "members": [{"member": "bare GaAs(110)", "note": "2p3/2 of surface Ga bonded to 3 As, and to Cl of the species; its sort is unchecked against measurements", "r²SCAN": 0.17, "HSE06": 0.17, "PBEsol": 0.16}, {"member": "bare InP(110)", "note": "3d5/2 of surface In bonded to 3 P, and to Cl of the species; its sort is unchecked against measurements", "r²SCAN": 0.08, "HSE06": 0.09, "PBEsol": 0.08}, {"member": "bare In₀.₅Ga₀.₅As(110)", "note": "3d5/2 of surface As bonded to 2 Ga and In, and to Si of the species; its sort is unchecked against measurements", "r²SCAN": 0.53, "HSE06": 0.55, "PBEsol": 0.48}], "agreement": {"margin": 0.1, "all methods": {"on_each_member's_sign": {"agree": 2, "disagree": 0, "too_close_to_tell": 1}, "on_each_pair's_order": {"agree": 2, "disagree": 0, "too_close_to_tell": 1}}, "HSE06 against r²SCAN": {"on_each_member's_sign": {"agree": 2, "disagree": 0, "too_close_to_tell": 1}, "on_each_pair's_order": {"agree": 2, "disagree": 0, "too_close_to_tell": 1}, "mean_difference": 0.01, "mean_absolute_difference_as_percent_of_the_mean_size": 3.8, "mean_absolute_difference_in_changes_between_members_as_percent_of_their_mean_size": 4.4}, "PBEsol against r²SCAN": {"on_each_member's_sign": {"agree": 2, "disagree": 0, "too_close_to_tell": 1}, "on_each_pair's_order": {"agree": 2, "disagree": 0, "too_close_to_tell": 1}, "mean_difference": -0.02, "mean_absolute_difference_as_percent_of_the_mean_size": 7.7, "mean_absolute_difference_in_changes_between_members_as_percent_of_their_mean_size": 11.1}}}]}